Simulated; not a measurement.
{"formula": "Dy5Ni2Sb", "space_group": "I4/mcm", "property": "orbital make-up of the electronic states", "method": {"name": "r²SCAN, with Löwdin's projections of the states", "program": "our DFT code", "known_error": "In our tests on 61 crystals, our DFT code and VASP agreed within 0.05 eV on a centre and 1 point on a share nine times in ten, but another choice of orbitals often changes a share by 10 to 60% of itself, and typically moves a centre by 0.1 eV, or by 0.3 for an early metal's d and 0.7 for a metal's p."}, "notes": ["Our DFT code projects the states on free atoms' orbitals, made orthogonal by Löwdin's method, and our own script averages over energy, so counts and shares are approximate.", "A shell's centre is the mean energy of the middle 80% of its filled states, over all its element's atoms, and its marks are the means around their 10% and 90% points. Its count includes its share of the bonds, so a formally empty shell has one too.", "Energies are from the Fermi level, and states are counted down to −12 eV, or −17 for Dy 5d, Sb 5s and Sb 5p. A shell may have gaps between its marks, so its centre is a mean and needn't be a level. Weight in a distant band can pull a mark far out, and the centre too.", "Densities of states are of both spins, and are converged to about 5%, except beside narrow peaks and in dips. Those at the Fermi level are averaged over about 0.1 eV, so beside a steep edge they take in its tail.", "The rest of the states lies in shells that aren't named, such as most elements' outer s, or in no orbital, as between the atoms. Most metals' empty p shells aren't projected on, so their neighbours' counts and shares take in part of that weight.", "The d shell of Dy is wide enough to take in part of the neighbours' states, so its weight in the filled states and at the Fermi level can be too high.", "These states are calculated without spin–orbit coupling, which would split Sb 5p.", "The remaining notes are on the crystal's structure and ground state.", "Dy is calculated as trivalent, with its 4f electrons held in the core, so their moment and levels are left out. Its PAW file is pslibrary's, regenerated with an added f projector that was set by agreement with VASP.", "The ground state's values with spin–orbit coupling are our DFT code's without it, plus the changes that VASP finds in r²SCAN, since our DFT code can't add it with our PAW files that hold 4f electrons in the core."], "values": {"filled_shells": {"Dy 5d": {"electrons_per_atom": 2.2, "centre_eV": -1.8, "lower_mark_eV": -4.0, "upper_mark_eV": -0.2}, "Ni 3d": {"electrons_per_atom": 8.8, "centre_eV": -1.97, "lower_mark_eV": -2.5, "upper_mark_eV": -1.4}, "Sb 5s": {"electrons_per_atom": 1.5, "centre_eV": -9.92, "lower_mark_eV": -10.1, "upper_mark_eV": -8.2}, "Sb 5p": {"electrons_per_atom": 3.8, "centre_eV": -3.17, "lower_mark_eV": -4.4, "upper_mark_eV": -1.3}}, "states_at_the_fermi_level_per_eV_per_atom": 0.76, "mean_states_per_eV_per_atom_in_ranges_from_the_fermi_level": {"−1.5 to 0 eV": 0.67, "−0.3 to 0 eV": 0.87, "0 to 0.3 eV": 0.75, "0 to 1.5 eV": 1.05}, "shares_at_the_fermi_level_percent": {"Dy 5d": 69, "Ni 3d": 11, "Sb 5p": 2, "the rest": 17}, "states_at_the_fermi_level_per_eV_per_atom_of_its_element": {"Dy 5d": 0.84, "Ni 3d": 0.35, "Sb 5s": 0.025, "Sb 5p": 0.13}}, "structure": {"cell": {"a": 7.632, "c": 13.153}, "sites": [["Dy", "4c", 0, 0, 0], ["Dy", "16l", 0.1564, 0.6564, 0.1361], ["Ni", "8h", 0.3695, 0.8695, 0], ["Sb", "4a", 0, 0, 0.25]], "relaxed_in": "r²SCAN", "starting_structure": "a calculated one from the Materials Project"}, "ground_state": {"method": "r²SCAN", "program": "our DFT code", "energy_above_hull_meV_per_atom": 11, "magnetic_order_without_4f_moments": "none"}, "notes_on_the_results": {"notes": ["Within 1.5 eV of the Fermi level the density of states, per eV and atom and averaged over about 0.1 eV, is highest (1.54) at +1.35 eV. Within 1.5 eV of the Fermi level it is lowest (0.27) at −1.40 eV."]}, "run_times": {"this_property": ["Our DFT code, r²SCAN single point with density of states (16 atoms, 6×6×6 k-mesh, 10×10×10 k-mesh for the density of states): 47 s on 16 vCPUs (AMD EPYC)."]}}